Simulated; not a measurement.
{"formula": "V3MnRh6", "space_group": "P2_1/m", "property": "magnetic ground state among collinear orders", "method": {"name": "r²SCAN", "program": "dft", "known_error": "On metals of V to Ni other than oxides and halides in our tests, it told rightly whether a magnet has a net moment or is an antiferromagnet in 82 of 96, made strong magnets' net moments 14% too large on average, and gave moments to 13 of 22 that have no magnetic order. Its competing phases and elements may have used any of our builds. Put on one zero, their energies agreed within 0.13 meV per atom in nine of ten, but about one magnetic run in fifty ended in another state."}, "notes": ["The moments are spins alone, and a site's is that within a sphere whose radius is about 0.4 of its atom's shortest bond.", "A label such as V1 counts that element's sites, in the structure's order.", "Plain r²SCAN's moments in the antiferromagnetic metals that we tested were about right where the measured ones are large, but 1 to 2 μB too high where those are about 2 μB or less. Plain r²SCAN also gives moments, small or large, to many metals that have no magnetic order."], "caution": "Some of these results are doubtful; see the notes after them.", "structure": {"cell": {"a": 7.186, "b": 4.291, "c": 9.438, "beta": 111.04}, "sites": [["V", "2e", 0.0972, 0.25, 0.2207], ["V", "2e", 0.2978, 0.25, 0.0255], ["V", "2e", 0.6746, 0.25, 0.6324], ["Mn", "2e", 0.8909, 0.25, 0.429], ["Rh", "2e", 0.0781, 0.25, 0.7256], ["Rh", "2e", 0.2881, 0.25, 0.5205], ["Rh", "2e", 0.4971, 0.25, 0.3285], ["Rh", "2e", 0.492, 0.25, 0.8313], ["Rh", "2e", 0.7049, 0.25, 0.1325], ["Rh", "2e", 0.8891, 0.25, 0.9296]], "relaxed_in": "r²SCAN", "starting_structure": "a calculated one from the Alexandria database"}, "values": {"magnetic_order": "antiferromagnetic", "kind_of_order_is_decided_in_this_method": true, "net_moment_μB_per_formula_unit": 0.0, "site_moments_μB": {"V1": [1.0, -1.0], "V2": [0.78, -0.78], "V3": [0.98, -0.98], "Mn": [3.7, -3.7], "Rh1": [0.03, -0.03], "Rh2": [0.06, -0.06], "Rh3": [0.11, -0.11], "Rh4": [0.1, -0.1]}, "list_of_orders": [{"order": "the ground state's order (spins opposed in all of the Mn–Mn pairs at 2.76 Å, none at 6.60 Å, all at 7.20 Å and none at 8.18 Å)", "energy_meV_per_magnetic_atom": -38}, {"order": "spins opposed in all of the Mn–Mn pairs at 2.76 Å, none at 6.60 Å, all at 7.20 Å and all at 8.18 Å", "energy_meV_per_magnetic_atom": -28}, {"order": "spins opposed in all of the Mn–Mn pairs at 2.76 Å, all at 6.60 Å, none at 7.20 Å and all at 8.18 Å", "energy_meV_per_magnetic_atom": -27}, {"order": "spins opposed in all of the Mn–Mn pairs at 2.76 Å, all at 6.60 Å, none at 7.20 Å and none at 8.18 Å", "energy_meV_per_magnetic_atom": -27}, {"order": "parallel spins", "energy_meV_per_magnetic_atom": 0}]}, "ground_state": {"method": "r²SCAN", "program": "dft", "energy_above_hull_meV_per_atom": 39}, "notes_on_the_results": {"notes": ["By their coarse meshes of k-points, the list's energies can be several meV off.", "Spins are opposed in all of the Mn–Mn pairs at 2.71 Å and in none of the V1–V2 pairs at 2.72 Å.", "This is the lowest state found from 11 collinear starts. The list's distances and energies, per V or Mn atom, are from rougher runs with fewer k-points, on the structure relaxed from parallel spins. With the two compared states relaxed and with the full k-points, this state lies 16.7 meV per V or Mn atom below the state whose large Mn spins are parallel. The list leaves out further states, from −16.3 up."]}}